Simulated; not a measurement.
{"formula": "Ga4As3N", "space_group": "P-43m", "property": "Seebeck coefficient against doping and temperature", "of": {"carriers": "holes"}, "method": {"name": "Boltzmann equation at a constant relaxation time, on r²SCAN's bands with spin–orbit coupling", "program": "The DFT code and BoltzTraP2 26.3.1", "known_error": "In our tests on six undoped semimetals at 300 K, it had the wrong sign in four, and missed the measured coefficients by 9 to 177 μV/K. In later tests with the DFT code on ScAs and WSi₂, whose bands overlap by over 1 eV, it had the right signs, and missed their small coefficients by up to 7 μV/K. Our only test on a doped crystal whose bands overlap by over 0.1 eV in r²SCAN was Cu₃SbSe₄, which is really a semiconductor, and there it missed measured coefficients by up to 340 μV/K."}, "notes": ["BoltzTraP2 interpolated the bands from 562 k-points that symmetry leaves distinct, and misses further points near the edges by about 2 meV.", "Each mass is that of one parabolic band with as many holes and the same conductivity or Seebeck coefficient. Those are of the holes alone, and count the undoped crystal's own among them.", "While one sign of carrier conducts, the coefficient depends on how the relaxation time changes with energy, and not on its length. The second set of values has scattering in proportion to the density of states, which in doped crystals missed measurements by more, nearly always falling short, and sometimes had the wrong sign. Among undoped semimetals it had the measured sign in CoSi, NbP, NbAs, TaAs and ScAs, but on r²SCAN's bands not in Fe₂VAl.", "Doping only moves the Fermi level in the static crystal's bands, which is crude at 10²¹ per cm³. Phonon drag and polarons are left out, and whether the crystal can be so doped or so heated isn't calculated."], "caution": "Some of these results are doubtful; see the notes after them.", "values": {"net_doping_per_cm3": [1e+18, 1e+19, 1e+20, 1e+21], "seebeck_coefficient_microvolt_per_K": {"300 K": [11, 13, 24, 56], "600 K": [24, 26, 47, 103], "900 K": [30, 33, 58, 130]}, "seebeck_coefficient_with_scattering_by_density_of_states_microvolt_per_K": {"300 K": [-51, -50, -39, -3], "600 K": [-85, -86, -84, -21], "900 K": [-81, -82, -90, -60]}, "conductivity_over_relaxation_time_1e18_per_ohm_m_s": {"300 K": [17, 17, 18, 47], "600 K": [19, 19, 20, 48], "900 K": [23, 23, 24, 48]}, "undoped_seebeck_coefficient_microvolt_per_K": {"300 K": 11, "600 K": 23, "900 K": 30}, "undoped_seebeck_coefficient_with_scattering_by_density_of_states_microvolt_per_K": {"300 K": -51, "600 K": -85, "900 K": -81}, "undoped_conductivity_over_relaxation_time_1e18_per_ohm_m_s": {"300 K": 17, "600 K": 19, "900 K": 23}, "undoped_carriers_of_each_sign_per_cm3": {"300 K": 1.1e+20, "600 K": 1.3e+20, "900 K": 1.7e+20}, "fermi_level_below_the_valence_band_top_eV": {"300 K": [0.11, 0.11, 0.15, 0.31], "600 K": [0.08, 0.09, 0.12, 0.28], "900 K": [0.04, 0.05, 0.08, 0.25]}, "conductivity_mass_in_electron_masses": {"300 K": [0.65, 0.65, 0.66, 0.66], "600 K": [0.66, 0.66, 0.66, 0.67], "900 K": [0.68, 0.68, 0.68, 0.71]}, "seebeck_mass_in_electron_masses": {"300 K": [0.96, 0.97, 1.1, 2.3], "600 K": [1.4, 1.4, 1.5, 2.5], "900 K": [1.9, 1.9, 2.0, 2.5]}, "highest_power_factor_over_relaxation_time_1e10_W_per_m_K2_s": {"300 K": 15, "600 K": 51, "900 K": 82}, "doping_at_that_power_factor_per_cm3": {"300 K": 1e+21, "600 K": 1e+21, "900 K": 1e+21}, "seebeck_coefficient_at_that_power_factor_microvolt_per_K": {"300 K": 56, "600 K": 103, "900 K": 130}, "overlap_of_these_bands_eV": 0.35}, "structure": {"cell": {"a": 5.374}, "sites": [["Ga", "4e", 0.2226, 0.2226, 0.2226], ["As", "3c", 0, 0.5, 0.5], ["N", "1a", 0, 0, 0]], "relaxed_in": "r²SCAN", "starting_structure": "an ordered model of a disordered alloy, made by putting other elements into a structure from the Materials Project or the Crystallography Open Database and relaxing it with the learned potential PET-OMat"}, "ground_state": {"method": "r²SCAN", "program": "dft", "energy_above_hull_meV_per_atom": 221, "magnetic_order": "none"}, "notes_on_the_results": {"notes": ["The undoped crystal's own electrons and holes change the coefficient by 10 μV/K or more up to 10²¹ per cm³ at 300 K, up to 10²¹ at 600 K and up to 10²¹ at 900 K, and the second set's often at heavier doping and lower temperature too. Those values hang on the overlap, and on giving electrons and holes the same relaxation time. r²SCAN can close a real gap. HSE06 gives these bands no gap.", "The bands have an overlap of 0.35 eV, against an overlap of 0.28 eV without spin–orbit coupling. A narrow gap or an overlap can change much with the method, and these results with it.", "Within 0.3 eV of their top, the valence bands have maxima at Γ (one valley), at a point near k = (0.03, 0.03, 0.01) (one valley, 0.19 eV lower) and at R (one valley, 0.30 eV lower). Here k is in the reciprocal axes of the conventional cell. Valleys with a barrier of under 15 meV between them count as one.", "If the real crystal has a gap, even HSE06 may leave it too narrow or closed, since the structure was relaxed without one, which can move the bonds that set it.", "The undoped values hang on the overlap, and the coefficient above all on the assumption that electrons and holes have the same relaxation time. At 300, 600 and 900 K the two sets disagree even in its sign, so the bands alone don't settle it.", "The highest power factor is sought among the dopings of 10¹⁷ to 10²¹ per cm³ that give the coefficient the carriers' own sign, and leave the Fermi level within 0.5 eV of the overlap. At 300, 600 and 900 K it is still rising at one of those limits. At 300 K its coefficient is under 100 μV/K in size, so the carriers' own conduction of heat would leave a poor thermoelectric.", "The remaining notes are on the crystal's structure and ground state.", "The ground state's bands, in r²SCAN, touch or overlap only slightly, and that functional can close a real gap."]}, "run_times": {"this_property": ["r²SCAN+SOC single point with band energies, 4 runs (8 atoms, 500 k-points): from 13 s (bands at 19 k-points) to 55 s (bands at 236 k-points) on 16 vCPUs (AMD EPYC), summing to 2.2 min.", "BoltzTraP2, band interpolation and Boltzmann transport (8 atoms, 12 bands, 562 irreducible k-points): 17 s on 4 vCPUs (AMD EPYC).", "BoltzTraP2, band interpolation and search for valleys (8 atoms, 12 bands, 562 irreducible k-points): 18 s on 4 vCPUs (AMD EPYC).", "Together these used 38 vCPU-minutes."]}}